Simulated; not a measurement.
{"formula": "CsW3Cl9", "space_group": "P-3", "property": "band gap", "method": {"name": "HSE06, without phonons or spin–orbit coupling", "program": "dft", "known_error": "In our one test on a magnet of a 4d or 5d metal HSE06's gap was about 2 eV wider than the measured one, and in 44 magnetic insulators of 3d metals it missed by 0.7 eV on average."}, "notes": ["Those differ slightly, which adds to the error of any difference between the runs, and can by itself fail a check.", "The least direct gap is taken within one spin.", "Spin–orbit coupling, which is left out, may change this gap.", "An atomic sphere holds only a third to three quarters of a 4d or 5d ion's spin.", "The remaining notes are on the crystal's structure and ground state.", "The magnetic orders were compared without spin–orbit coupling, which is strong on W, and can change which is lowest.", "r²SCAN+U+rVV10 can choose the wrong magnetic order, or give one to a crystal that really has none."], "caution": "The crystal's structure or ground state is in some doubt; see the notes after the results.", "structure": {"cell": {"a": 9.34, "c": 8.594}, "sites": [["Cs", "2d", "1/3", "2/3", 0.1214], ["W", "6g", 0.0375, 0.2086, 0.6468], ["Cl", "6g", 0.0407, 0.2287, 0.1749], ["Cl", "6g", 0.0767, 0.4359, 0.8091], ["Cl", "6g", 0.1472, 0.7283, 0.4999]], "relaxed_in": "r²SCAN+U+rVV10 (U = 3 eV on W)", "starting_structure": "a calculated one from the Materials Project"}, "values": {"band_gap_eV": 1.4, "gap_type": "between opposite spins", "valence_top_at": "L", "conduction_bottom_at": "Γ", "least_direct_gap_eV": 1.49, "least_direct_gap_at": "L", "band_gap_with_spin_orbit_eV": null, "sizes_of_the_largest_moments_within_atomic_spheres_μB": {"W": 0.97}}, "ground_state": {"method": "r²SCAN+U+rVV10", "program": "dft", "energy_above_hull_meV_per_atom": 134, "band_gap_eV": 2.1, "band_gap_with_spin_orbit_eV": 1.9, "magnetic_order": "ferrimagnetic"}, "notes_on_the_results": {"notes": ["The valence top is in the spin of the positive moments, and the conduction bottom in the other.", "HSE06 with spin–orbit coupling isn't set up here for magnets. The change that the coupling makes in r²SCAN+U+rVV10 would leave a gap of 1.20 eV, but what it does to this partly filled shell there needn't hold in HSE06.", "The remaining notes are on the crystal's structure and ground state.", "The lowest calculated mixture of competing phases rests on the fitted energy of W, with which that metal's compounds are usually off by 0.1 eV for each of its atoms, and seldom by over 0.3. Alloys and other metal-rich compounds of W are left out in r²SCAN+U+rVV10, and one of them might lower the mixture.", "Its opposed W moments are equal, as in an antiferromagnet, and it counts as ferrimagnetic only because the cell that was calculated lacks the symmetry that relates their sites in the structure that is given.", "In its magnetic order, a distortion shifts atoms by up to 0.08 Å, which is averaged out in the structure that is given.", "The gap in r²SCAN+U+rVV10 may be too narrow, but a U on Mo or W can also open a gap in a crystal that is really a metal.", "A U works against bonds between atoms of Mo or W, and favours moments in their place: in our tests with r²SCAN, it removed the pairs of MoO₂'s measured structure, and took the real La₂Mo₂O₇ from 9 to 67 meV per atom above the hull. Here such atoms have moments and lie near enough to bond, so those moments, the structure and any gap may be false, and the crystal may seem more stable than it is."]}, "run_times": {"this_property": ["HSE06 single point with band energies (26 atoms, 18 k-points, bands at 9 k-points, spin-polarised): 3.4 min on 32 vCPUs (AMD EPYC).", "PBEsol+U single point, 2 runs (26 atoms, 8 k-points, spin-polarised): 25 to 31 s each on 4 vCPUs (AMD EPYC).", "PBEsol+U search for the lowest filling of the orbitals (26 atoms, 8 k-points, spin-polarised, light settings): 41 s on 4 vCPUs (AMD EPYC).", "HSE06 single point with band energies (26 atoms, 18 k-points, bands at 9 k-points, spin-polarised): 18 min on 32 vCPUs (AMD EPYC).", "Together these used 11 vCPU-hours."]}}